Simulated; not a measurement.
{"formula": "LiTa3O8", "space_group": "C2/c", "property": "point defect", "of": {"defect": "Mn on Li's site"}, "method": {"name": "r²SCAN supercell at one k-point, searched from several starting structures in PBEsol, corrected for its size, and set against HSE06's band edges", "program": "VASP 6.6.1, with our DFT code for the band edges and the permittivity, our DFT code for the search for higher spins, and pydefect 0.10.1 for the correction", "known_error": "Twenty-nine levels of Ti to Cu, nearly all in tetrahedral semiconductors, were 0.2 eV from measured ones on average, but both in gaps of over 3.5 eV were 0.8 too high; formation energies were 0.5 eV off for Schottky and Frenkel pairs, nearly all in halides, and a like calculation of neutral oxygen vacancies was 0.8 eV off."}, "notes": ["Charges from +6 to 0 were calculated, in a supercell of 96 atoms whose images lie 10.1 Å apart. There, at one mean-value k-point, away from Γ, VASP relaxed 38 defect structures with PBEsol, and then, with r²SCAN, the best at each charge that the defect held. A relaxation stops, often at its first step in the second functional, once it is predicted to gain under 4 meV more in the first or 8 meV in the second, and that gain is counted. One that runs out of steps may have up to 50 meV left. The size correction (after Kumagai and Oba) uses a static permittivity of 24 to 30 by axis.", "The remaining notes are on the crystal's structure and ground state.", "In a wide-gap oxide of Ti, V, Nb, Ta, Mo or W, the gap in r²SCAN is typically 0 to 15% below the measured edge of absorption, by our tests."], "caution": "Some of these results are doubtful; see the notes after them.", "values": {"host_band_gap_eV": 4.94, "stable_charges": null, "transition_levels": [{"charges": "+6/+5", "above_valence_band_eV": null, "below_conduction_band_eV": null}, {"charges": "+5/+3", "above_valence_band_eV": 0.35, "below_conduction_band_eV": 4.59}, {"charges": "+3/+2", "above_valence_band_eV": 1.9, "below_conduction_band_eV": 3.04}, {"charges": "+2/+1", "above_valence_band_eV": 2.38, "below_conduction_band_eV": 2.56}, {"charges": "+1/0", "above_valence_band_eV": null, "below_conduction_band_eV": null}], "formation_energy_with_fermi_level_at_valence_band_top_eV": {"+6": null, "+5": -9.37, "+3": -8.67, "+2": -6.77, "+1": -4.39, "0": null}, "formation_energy_with_fermi_level_in_mid_gap_eV": -1.92, "growth_for_these_energies": {"favours_the_defect": "most", "chemical_potentials_from_elements_at_0_K_eV": {"Mn": -0.26, "Li": -1.95}, "in_equilibrium_with": ["solid Ta₂O₅ (structure by analogy)", "solid LiTa₄O₈ (structure by analogy)", "solid MnTa₂O₆ from the Materials Project"]}, "unpaired_electrons": {"+6": null, "+5": 1, "+3": 3, "+2": 4, "+1": 5}, "capture_of_a_carrier": {"charge_before": 2, "captures": "electron", "zero_phonon_line_eV": 2.56, "relaxation_energy_eV": 1.13, "mean_phonon_energy_meV": 70, "huang_rhys_factor": null, "classical_barrier_to_nonradiative_capture_eV": null, "emission_peak_if_radiative_eV": 1.43, "emission_width_at_300_K_eV": 0.71}}, "structure": {"cell": {"a": 9.429, "b": 11.566, "c": 5.045, "beta": 90.94}, "sites": [["Li", "4e", 0, 0.1572, 0.25], ["Ta", "4e", 0, 0.6692, 0.25], ["Ta", "8f", 0.2406, 0.0868, 0.7463], ["O", "8f", 0.1166, 0.3219, 0.0754], ["O", "8f", 0.1167, 0.1969, 0.6048], ["O", "8f", 0.1325, 0.4365, 0.5817], ["O", "8f", 0.1461, 0.0491, 0.064]], "relaxed_in": "r²SCAN", "starting_structure": "a measured one from the Crystallography Open Database"}, "ground_state": {"method": "r²SCAN", "program": "our DFT code", "energy_above_hull_meV_per_atom": 0, "magnetic_order": "none"}, "notes_on_the_results": {"notes": ["Aligned by the mean electrostatic potential, HSE06's valence-band top lies 0.70 eV below r²SCAN's, and its conduction-band bottom 0.33 eV above r²SCAN's, whose gap is 3.91 eV with the supercell's settings. These values leave out spin–orbit coupling, which narrows the ground state's gap by 0.03 eV. Unless it is said below, a deep level stays put while those edges move, so its depth changes by that edge's shift.", "The level (+5/+3) takes more than one electron at once, but the energy at a charge of +4 isn't settled, so a negative U isn't shown. The level (+1/0) isn't given: a further electron may well be held like the one before it, but this method can't show how deeply. It isn't known whether the defect can turn negative.", "At a charge of +3, with three unpaired electrons and 96% of the atoms' spin on one Mn, it has 6 O at 1.92 to 2.02 Å, where Li had 6 O at 2.09 to 2.38 Å. At a charge of +5, with one unpaired electron and 59% of the atoms' spin on one Mn, it has 6 O at 1.88 to 2.00 Å, where Li had 6 O at 2.09 to 2.38 Å, and lies 0.3 Å off the site. At a charge of +2, with four unpaired electrons and 95% of the atoms' spin on one Mn, it has 6 O at 1.92 to 2.14 Å, where Li had 6 O at 2.09 to 2.38 Å. At a charge of +6, with two unpaired electrons and 49% of the atoms' spin on one Mn, it has 6 O at 1.88 to 1.93 Å, where Li had 6 O at 2.09 to 2.38 Å. At a charge of +1, with five unpaired electrons and 95% of the atoms' spin on one Mn, it has 6 O at 2.11 to 2.27 Å, where Li had 6 O at 2.09 to 2.38 Å.", "Where a closed shell's last filled and first empty orbitals lay close in energy and were at least partly localised, our DFT code relaxed it in r²SCAN both without spin and as a triplet. For the charge of +6, where they lay 0.33 eV apart, the triplet was then relaxed in VASP too, and there it lies 0.68 eV lower than the closed shell, and so takes its place. The same test on that triplet gave a quintet, which lies 0.14 eV higher than the triplet. So the spin at +6 is unsure in r²SCAN. No state with opposed spins and no net moment was sought.", "At a charge of +2 the defect can capture an electron from the conduction-band bottom, which frees 2.56 eV. The atoms then move, by 1.9 amu^½ Å in mass-weighted distance, and give 1.13 eV to phonons, so the emission peaks at 1.43 eV. Of that relaxation, 0.27 eV is the correction for the cell's size, mostly for the ions' polarisation beyond it. The motion and its forces are only those within the cell. By the forces that set off that motion, the phonons' mean energy is 70 meV. That makes the band 0.66 eV wide at half its height in the cold, and 0.71 eV at 300 K. The classical barrier to capture and the Huang–Rhys factor are too sensitive to the small forces that were left on the initial structure to be given. Any error in HSE06's gap passes into these energies. Stiff modes rule the phonons' mean energy, so a Huang–Rhys factor made from it would be a lower bound. This isn't the light of a transition within Mn's own d or f shells, which wasn't calculated. In our tests in GaN, this method's emission peaks were 0.15 to 0.9 eV too low.", "Where Mn has a partly filled d or f shell, its levels are less sure, since r²SCAN misplaces such a shell. At a charge of +6 the correction for the cell's size is 2.2 eV. It takes the charge as a point, and hasn't been tested here at so high a charge, so what rests on that state is less sure than usual.", "This method gives each carrier all of its band edge's move from r²SCAN to HSE06, or none of it, though a carrier may really take a part. Carriers that several atoms near the defect share are given none, which may leave the calculated state too low at a charge of +6, +5 and +4. So the energy at a charge of +6 or +4 turns on that, and isn't settled. That leaves the list of stable charges and the level (+6/+5) unsettled.", "These further numbers aren't settled. By r²SCAN's own states, at +6, +5, +4, +3, +2, +1 and 0, (+1/0) lies 1.60 eV inside the conduction band.", "These numbers aren't settled, and are only for information. The charges that came out stable are +6, +5, +3, +2, +1 and 0. With the Fermi level at the valence-band top, the formation energy came out at −9.48 eV at a charge of +6, −8.98 eV at +4 and 0.53 eV or less at 0. A bound isn't a run's energy, but that of the next charge with a weakly bound carrier added. Counted from the valence-band top, the runs put the level (+6/+5) at 0.11 eV.", "O₂ is taken as no richer than at 1000 K and 1 bar, and all else is at 0 K. With the Fermi level less than 4.39 eV above the valence-band top its energy is below zero, so it would form until it had pushed the Fermi level back.", "The size correction reaches 2.2 eV, so the energy at a charge of +6 and +5 is less sure. The level (+5/+3) lies inside r²SCAN's own valence band, and would leave the gap if it moved with that edge to HSE06's. By this method, the last hole at a charge of +6 and +5 is bound hardly more deeply, if at all, than one that traps itself in the perfect crystal, which gains 0.77 eV with its self-interaction avoided. So it may belong or pass to the host, and those charges may not be stable. Only the nearest neighbours are listed, so longer bonds may be left out. In such a compound of Ta, HSE06's gap may be too wide as well as too narrow, and the levels' depths err with it. The edges' error also passes into the formation energies of charged states, and of those with a shallow or localised carrier.", "The remaining notes are on the crystal's structure and ground state.", "The crystal's relaxation moved far from the starting structure."]}, "run_times": {"this_property": ["Our DFT code, r²SCAN single point (24 atoms, 36 k-points): 11 s on 4 vCPUs (AMD EPYC).", "Our DFT code, HSE06 single point with band energies (24 atoms, 24 k-points, bands at 3 k-points): 90 s on 16 vCPUs (AMD EPYC).", "Our DFT code, r²SCAN single point with band energies (24 atoms, 90 k-points, bands at 4 k-points): 9 s on 16 vCPUs (AMD EPYC).", "Our DFT code, r²SCAN DFPT Γ-point phonons, permittivity and Born charges with their ground state (24 atoms, 36 k-points, further k-points of its own for the field's response): 46 s on 16 vCPUs (AMD EPYC).", "pydefect, finite-size charge corrections, 42 runs: 2 to 4 s each on 4 vCPUs, summing to 1.8 min.", "Our DFT code, r²SCAN relaxation of a supercell's atoms, to compare its spins, 4 runs (96 atoms, 1 k-point): from 4.4 min (spin-polarised, 3 steps) to 33 min (spin-polarised, 8 steps) on 4 vCPUs (Intel Xeon), summing to 49 min.", "Its runs, timed or not, include those on the perfect crystal, and any on an element, but not those behind its hull of competing phases."]}}